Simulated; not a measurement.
{"formula": "CuGa3As2Te2", "space_group": "P-4m2", "property": "point defect", "of": {"defect": "Te vacancy"}, "method": {"name": "DD-RSH-CAM supercell at one k-point, with the atoms held where r²SCAN+rVV10 left them after a search in PBEsol, and corrected for its size", "program": "VASP 6.6.1, with our DFT code for the band gap and the permittivities, and pydefect 0.10.1 for the correction", "known_error": "Seven anion vacancies' levels were 0.2 eV from measured ones on average."}, "notes": ["Those differ slightly, which adds to the error of any difference between the runs, and can by itself fail a check.", "VASP then ran DD-RSH-CAM on four of the defect's structures and on the perfect cell, with the atoms held. Those are the states that were stable in r²SCAN or might become so, and the hybrid hasn't tested any other charge. The valence-band top is the perfect cell's highest level, moved by r²SCAN's step from its k-point to the true top, and the gap of 1.1 eV is DD-RSH-CAM's by our DFT code. These values leave out spin–orbit coupling, which narrows the ground state's gap by 0.12 eV. DD-RSH-CAM's share of exact exchange falls from 100% at short range to 8% at long range, which is the inverse of the crystal's electronic permittivity, and is half way between at 0.4 Å. In our tests DD-RSH-CAM gives Cu₂O its measured gap, but makes those of CuCl, CuBr and CuI 0.5 to 0.8 eV too wide.", "Only the nearest neighbours are listed, so longer bonds may be left out.", "The remaining notes are on the crystal's structure and ground state.", "r²SCAN+rVV10 puts Cu's and Ag's filled d levels too high, so such a compound's gap is typically 0.6 to 1.1 eV too narrow, and can close.", "With spin–orbit coupling a gap in r²SCAN+rVV10 is usually too narrow, so it needn't be nearer the real one than the gap without."], "caution": "Some of these results are doubtful; see the notes after them.", "values": {"host_band_gap_eV": 1.15, "stable_charges": [0, -2], "further_charges_may_be_stable": true, "transition_levels": [{"charges": "0/-2", "above_valence_band_eV": 0.62, "below_conduction_band_eV": 0.52}]}, "structure": {"cell": {"a": 4.098, "c": 11.733}, "sites": [["Cu", "1a", 0, 0, 0], ["Ga", "1d", 0, 0, 0.5], ["Ga", "2f", 0.5, 0.5, 0.2653], ["As", "2g", 0, 0.5, 0.3822], ["Te", "2g", 0, 0.5, 0.8742]], "relaxed_in": "r²SCAN+rVV10", "starting_structure": "a calculated one, made by putting other elements into a structure from the Materials Project or the Crystallography Open Database and relaxing it with the learned potential PET-OMat"}, "ground_state": {"method": "r²SCAN+rVV10", "program": "our DFT code", "energy_above_hull_meV_per_atom": 16, "magnetic_order": "none"}, "notes_on_the_results": {"notes": ["Charges from +2 to −2 were calculated, in a supercell of 64 atoms whose images lie 11.6 Å apart. There, at one mean-value k-point, away from Γ, VASP relaxed 13 defect structures with PBEsol, and then, with r²SCAN+rVV10, the best at each charge that the defect held. A relaxation stops, often at its first step in the second functional, once it is predicted to gain under 4 meV more in the first or 8 meV in the second, and that gain is counted. One that runs out of steps may have up to 50 meV left. The size correction (after Kumagai and Oba) uses a static permittivity of 12.3 to 12.5 by axis, from our DFT code's perturbation theory with r²SCAN. That functional gives this crystal a direct gap of only 0.42 eV, so the permittivity is a rough one, from a coarse k-mesh that avoids the points of high symmetry.", "As the Fermi level rises through the gap, the defect's charge goes from 0 to −2. (0/−2) lies 0.62 eV above the valence-band top and 0.52 eV below the conduction-band bottom. It takes more than one electron at once (negative U), and there the charge −1 lies 0.48 eV higher by a hydrogen-like estimate. No positive state was found to be stable in the gap.", "Counting from the valence-band top, the study from r²SCAN+rVV10's energies, in HSE06's gap of 0.9 eV, has (0/−1) not settled; (−1/−2) at 0.20 eV. That puts (−1/−2) 0.73 eV below HSE06's conduction-band bottom.", "At a charge of 0, its 2 nearest Cu (at first 2.53 Å away) move about 0.5 Å outwards, and its 2 nearest Ga (at first 2.62 Å away) move about 0.5 Å inwards. At a charge of −2, one Cu atom nearby moves 1.4 Å towards the site, and then has 1 Cu at 2.41 Å, 2 Ga at 2.53 to 2.62 Å and 1 Te at 2.67 Å, while one other Cu atom moves 1.4 Å towards the site.", "In DD-RSH-CAM some of the charge is in a band at a charge of −1, so that state is left out.", "A charge of −1 came out stable in r²SCAN, and here its energy is only an estimate, so the level that skips it may be false."]}, "run_times": {"this_property": ["Our DFT code, r²SCAN DFPT permittivity and Born charges with their ground state (8 atoms, 196 k-points, further k-points of its own for the field's response): 2.9 min on 4 vCPUs (AMD EPYC 9R45).", "Our DFT code, RPA@r²SCAN dielectric matrix at one q-point with its ground state (8 atoms, 4 k-points, 822 empty bands, 150 eV screening cutoff): 16 s on 16 vCPUs (AMD EPYC).", "Our DFT code, DD-RSH-CAM single point (8 atoms, 147 k-points): 79 s on 16 vCPUs (AMD EPYC).", "Our DFT code, DD-RSH-CAM's screened stand-in single point with band energies (8 atoms, 147 k-points, bands at 3 k-points): 2.4 min on 16 vCPUs (AMD EPYC).", "Our DFT code, r²SCAN single point, 2 runs (8 atoms): 11 s (50 k-points) and 14 s (196 k-points) on 4 vCPUs (AMD EPYC).", "Our DFT code, r²SCAN single point with band energies, 3 runs (8 atoms): from 11 s (147 k-points, bands at 4 k-points) to 30 s (128 k-points, bands at 85 k-points) on 4 vCPUs (AMD EPYC), summing to 54 s.", "Our DFT code, HSE06 single point with band energies (8 atoms, 147 k-points, bands at 3 k-points): 2.0 min on 16 vCPUs (AMD EPYC).", "Our DFT code, HSE06 single point (8 atoms, 147 k-points): 60 s on 16 vCPUs (AMD EPYC).", "Our DFT code, r²SCAN DFPT permittivity and Born charges with their ground state (8 atoms, 50 k-points): 6.3 min on 4 vCPUs (AMD EPYC).", "Our DFT code, r²SCAN DFPT Γ-point phonons with their ground state (8 atoms, 50 k-points): 22 min on 4 vCPUs (AMD EPYC).", "pydefect, finite-size charge corrections, 13 runs: 2 to 3 s each on 4 vCPUs, summing to 27 s.", "Its runs, timed or not, include those on the perfect crystal, and the semilocal search for the defect's structures."]}}